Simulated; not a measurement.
{"formula": "La2Rh9B6", "space_group": "P6/mmm", "property": "orbital make-up of the electronic states", "method": {"name": "r²SCAN, with Löwdin's projections of the states", "program": "our DFT code", "known_error": "In our tests on 61 crystals, our DFT code and VASP agreed within 0.05 eV on a centre and 1 point on a share nine times in ten, but another choice of orbitals often changes a share by 10 to 60% of itself, and typically moves a centre by 0.1 eV, or by 0.3 for an early metal's d and 0.7 for a metal's p."}, "notes": ["Our DFT code projects the states on free atoms' orbitals, made orthogonal by Löwdin's method, and our own script averages over energy, so counts and shares are approximate.", "A shell's centre is the mean energy of the middle 80% of its filled states, over all its element's atoms, and its marks are the means around their 10% and 90% points. Its count includes its share of the bonds, so a formally empty shell has one too.", "Energies are from the Fermi level, and states are counted down to −12 eV, or −17 for La 5d and B 2p. A shell may have gaps between its marks, so its centre is a mean and needn't be a level. Weight in a distant band can pull a mark far out, and the centre too.", "Densities of states are of both spins, and are converged to about 5%, except beside narrow peaks and in dips. Those at the Fermi level are averaged over about 0.1 eV, so beside a steep edge they take in its tail.", "The rest of the states lies in shells that aren't named, such as most elements' outer s, or in no orbital, as between the atoms. Most metals' empty p shells aren't projected on, so their neighbours' counts and shares take in part of that weight.", "The d shell of La is wide enough to take in part of the neighbours' states, so its weight in the filled states and at the Fermi level can be too high.", "The f shell of La is empty in the free atom, so its count is mixed in from other states, and its weight in the filled states and at the Fermi level depends much on the projection."], "structure": {"cell": {"a": 5.655, "c": 8.514}, "sites": [["La", "2e", 0, 0, 0.2141], ["Rh", "3f", 0.5, 0, 0], ["Rh", "6i", 0.5, 0, 0.3369], ["B", "2d", "1/3", "2/3", 0.5], ["B", "4h", "1/3", "2/3", 0.1662]], "relaxed_in": "r²SCAN", "starting_structure": "a calculated one from the Materials Project"}, "values": {"filled_shells": {"La 5d": {"electrons_per_atom": 1.8, "centre_eV": -3.27, "lower_mark_eV": -6.9, "upper_mark_eV": -1.2}, "La 4f": {"electrons_per_atom": 0.2, "centre_eV": -2.4, "lower_mark_eV": -4.9, "upper_mark_eV": -1.0}, "Rh 4d": {"electrons_per_atom": 8.2, "centre_eV": -3.33, "lower_mark_eV": -6.3, "upper_mark_eV": -1.5}, "B 2p": {"electrons_per_atom": 2.3, "centre_eV": -4.48, "lower_mark_eV": -6.8, "upper_mark_eV": -1.4}}, "states_at_the_fermi_level_per_eV_per_atom": 0.22, "mean_states_per_eV_per_atom_in_ranges_from_the_fermi_level": {"−1.5 to 0 eV": 0.38, "−0.3 to 0 eV": 0.18, "0 to 0.3 eV": 0.3, "0 to 1.5 eV": 0.41}, "shares_at_the_fermi_level_percent": {"Rh 4d": 48, "B 2p": 22, "La 5d": 15, "La 4f": 2, "the rest": 13}, "states_at_the_fermi_level_per_eV_per_atom_of_its_element": {"La 5d": 0.28, "La 4f": 0.035, "Rh 4d": 0.2, "B 2p": 0.14}}, "ground_state": {"method": "r²SCAN", "program": "our DFT code", "energy_above_hull_meV_per_atom": 0, "magnetic_order": "none"}, "notes_on_the_results": {"notes": ["Within 1.5 eV of the Fermi level the density of states, per eV and atom and averaged over about 0.1 eV, is highest (0.95) at the lower end of that range. Within 1.5 eV of the Fermi level it is lowest (0.17) at −0.30 eV."]}, "run_times": {"this_property": ["Our DFT code, r²SCAN single point with density of states (17 atoms, 196 k-points, 1,568-point k-mesh for the density of states): 34 s on 16 vCPUs (Intel Xeon)."]}}